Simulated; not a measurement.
{"series": "Responses to fields and strains: Fluorite oxides with 2 Nd on cation sites and 1 anion vacancy, in a cell of 32 formula units, as a (111) film at -2% strain", "what_changes": "the host", "about": "These values are gathered from the members' own records, and the series may have further members that aren't given here. A pair of members is compared in the methods that have both. The methods disagree on it if two put it in opposite orders, each by more than any stated margin, and it's otherwise too close to tell if one is within that margin. Signs are counted likewise. A percentage is null where the mean size is within the margin. Agreement between methods doesn't show that they're right.", "quantities": [{"quantity": "the polar phase's static permittivity normal to the film", "methods_and_checks": ["DFT, for one domain at 0 K, from structures that the learned potential PET-MAD proposed. Each functional has its own relaxations. Against measurements, the static permittivity of stress-free cells in r²SCAN+rVV10 had errors of −31 to +145% (8 values) in HfO2 and its alloys and −11 to +27% (6 values) in ZrO2 and its alloys."], "members": [{"member": "HfO2", "r²SCAN+rVV10": 22.9, "r²SCAN": 23.6, "PBEsol": 24.4, "LDA": 23.3}, {"member": "ZrO2", "r²SCAN+rVV10": 28.4, "r²SCAN": 29.0, "PBEsol": 30.5, "LDA": 42.2}], "agreement": {"margin": 0.3, "all methods": {"on_each_member's_sign": {"agree": 2, "disagree": 0}, "on_each_pair's_order": {"agree": 1, "disagree": 0}}, "r²SCAN against r²SCAN+rVV10": {"on_each_member's_sign": {"agree": 2, "disagree": 0}, "on_each_pair's_order": {"agree": 1, "disagree": 0}, "mean_difference": 0.65, "mean_absolute_difference_as_percent_of_the_mean_size": 2.5, "mean_absolute_difference_in_changes_between_members_as_percent_of_their_mean_size": 1.8}, "PBEsol against r²SCAN+rVV10": {"on_each_member's_sign": {"agree": 2, "disagree": 0}, "on_each_pair's_order": {"agree": 1, "disagree": 0}, "mean_difference": 1.8, "mean_absolute_difference_as_percent_of_the_mean_size": 7.0, "mean_absolute_difference_in_changes_between_members_as_percent_of_their_mean_size": 10.9}, "LDA against r²SCAN+rVV10": {"on_each_member's_sign": {"agree": 2, "disagree": 0}, "on_each_pair's_order": {"agree": 1, "disagree": 0}, "mean_difference": 7.1, "mean_absolute_difference_as_percent_of_the_mean_size": 27.7, "mean_absolute_difference_in_changes_between_members_as_percent_of_their_mean_size": 243.6}}}, {"quantity": "the polar phase's e33, in C/m²", "methods_and_checks": ["DFT, for one domain at 0 K, from structures that the learned potential PET-MAD proposed. Each functional has its own relaxations. Signs are for an axis along the polarisation, as counted from the fluorite structure. This quantity wasn't checked against measurements in HfO2 or ZrO2."], "members": [{"member": "HfO2", "r²SCAN+rVV10": -1.58, "r²SCAN": -1.33, "PBEsol": -1.45, "LDA": -1.7}, {"member": "ZrO2", "r²SCAN+rVV10": -1.89, "r²SCAN": -1.48, "PBEsol": -1.67, "LDA": 0.42}], "agreement": {"margin": 0.015, "all methods": {"on_each_member's_sign": {"agree": 1, "disagree": 1}, "on_each_pair's_order": {"agree": 0, "disagree": 1}}, "r²SCAN against r²SCAN+rVV10": {"on_each_member's_sign": {"agree": 2, "disagree": 0}, "on_each_pair's_order": {"agree": 1, "disagree": 0}, "mean_difference": 0.33, "mean_absolute_difference_as_percent_of_the_mean_size": 19.0, "mean_absolute_difference_in_changes_between_members_as_percent_of_their_mean_size": 51.6}, "PBEsol against r²SCAN+rVV10": {"on_each_member's_sign": {"agree": 2, "disagree": 0}, "on_each_pair's_order": {"agree": 1, "disagree": 0}, "mean_difference": 0.175, "mean_absolute_difference_as_percent_of_the_mean_size": 10.1, "mean_absolute_difference_in_changes_between_members_as_percent_of_their_mean_size": 29.0}, "LDA against r²SCAN+rVV10": {"on_each_member's_sign": {"agree": 1, "disagree": 1}, "on_each_pair's_order": {"agree": 0, "disagree": 1}, "mean_difference": 1.1, "mean_absolute_difference_as_percent_of_the_mean_size": 70.0, "mean_absolute_difference_in_changes_between_members_as_percent_of_their_mean_size": 783.9}}}, {"quantity": "the polar phase's d33 with its plane clamped, in pm/V", "methods_and_checks": ["DFT, for one domain at 0 K, from structures that the learned potential PET-MAD proposed. Each functional has its own relaxations. Signs are for an axis along the polarisation, as counted from the fluorite structure. This quantity wasn't checked against measurements in HfO2 or ZrO2."], "members": [{"member": "HfO2", "r²SCAN+rVV10": -4.35, "r²SCAN": -4.41, "PBEsol": -3.87, "LDA": -3.49}, {"member": "ZrO2", "r²SCAN+rVV10": -5.37, "r²SCAN": -5.31, "PBEsol": -4.61, "LDA": -3.56}], "agreement": {"margin": 0.05, "all methods": {"on_each_member's_sign": {"agree": 2, "disagree": 0}, "on_each_pair's_order": {"agree": 1, "disagree": 0}}, "r²SCAN against r²SCAN+rVV10": {"on_each_member's_sign": {"agree": 2, "disagree": 0}, "on_each_pair's_order": {"agree": 1, "disagree": 0}, "mean_difference": 0.0, "mean_absolute_difference_as_percent_of_the_mean_size": 1.2, "mean_absolute_difference_in_changes_between_members_as_percent_of_their_mean_size": 11.8}, "PBEsol against r²SCAN+rVV10": {"on_each_member's_sign": {"agree": 2, "disagree": 0}, "on_each_pair's_order": {"agree": 1, "disagree": 0}, "mean_difference": 0.62, "mean_absolute_difference_as_percent_of_the_mean_size": 12.8, "mean_absolute_difference_in_changes_between_members_as_percent_of_their_mean_size": 27.5}, "LDA against r²SCAN+rVV10": {"on_each_member's_sign": {"agree": 2, "disagree": 0}, "on_each_pair's_order": {"agree": 1, "disagree": 0}, "mean_difference": 1.33, "mean_absolute_difference_as_percent_of_the_mean_size": 27.5, "mean_absolute_difference_in_changes_between_members_as_percent_of_their_mean_size": 93.1}}}, {"quantity": "the tetragonal phase's static permittivity normal to the film, with its fourfold axis at about 55° to the film's normal", "methods_and_checks": ["DFT, for one domain at 0 K, from structures that the learned potential PET-MAD proposed. Each functional has its own relaxations. Against measurements, the static permittivity of stress-free cells in r²SCAN+rVV10 had errors of −31 to +145% (8 values) in HfO2 and its alloys and −11 to +27% (6 values) in ZrO2 and its alloys."], "members": [{"member": "HfO2", "note": "In every method the tetragonal cell has distorted with the cell's own period, and only 38 to 53% of the Hf and Zr that could have eight bonds keep them. That can halve its permittivity. The tetragonal phase's ions don't respond linearly to fields of ±1 MV/cm in r²SCAN+rVV10, so its linear values may hold only for much smaller ones.", "r²SCAN+rVV10": 54.8, "r²SCAN": 55.6, "PBEsol": 37.3, "LDA": 36.8}, {"member": "ZrO2", "note": "In r²SCAN+rVV10, r²SCAN and PBEsol the tetragonal cell has distorted with the cell's own period, and only 61 to 72% of the Hf and Zr that could have eight bonds keep them. That can halve its permittivity. The other methods are in a less distorted form.", "r²SCAN+rVV10": 70.7, "r²SCAN": 66.1, "PBEsol": 72.2, "LDA": 41.5}], "agreement": {"margin": 0.4, "all methods": {"on_each_member's_sign": {"agree": 2, "disagree": 0}, "on_each_pair's_order": {"agree": 1, "disagree": 0}}, "r²SCAN against r²SCAN+rVV10": {"on_each_member's_sign": {"agree": 2, "disagree": 0}, "on_each_pair's_order": {"agree": 1, "disagree": 0}, "mean_difference": -1.9, "mean_absolute_difference_as_percent_of_the_mean_size": 4.3, "mean_absolute_difference_in_changes_between_members_as_percent_of_their_mean_size": 34.0}, "PBEsol against r²SCAN+rVV10": {"on_each_member's_sign": {"agree": 2, "disagree": 0}, "on_each_pair's_order": {"agree": 1, "disagree": 0}, "mean_difference": -8.0, "mean_absolute_difference_as_percent_of_the_mean_size": 15.1, "mean_absolute_difference_in_changes_between_members_as_percent_of_their_mean_size": 119.5}, "LDA against r²SCAN+rVV10": {"on_each_member's_sign": {"agree": 2, "disagree": 0}, "on_each_pair's_order": {"agree": 1, "disagree": 0}, "mean_difference": -23.6, "mean_absolute_difference_as_percent_of_the_mean_size": 37.6, "mean_absolute_difference_in_changes_between_members_as_percent_of_their_mean_size": 70.4}}}]}